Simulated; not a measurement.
{"formula": "PtAg2Au", "space_group": "C2/m", "property": "Bader charges", "method": {"name": "r²SCAN, with Bader's analysis of the density", "program": "our DFT code", "known_error": "In our tests on over 100 crystals, our DFT code's and VASP's mean charges of an element differed by 0.01 e in the median, and by about 0.3 e at most, in perchlorates, where our DFT code's match a calculation with all the electrons."}, "notes": ["A Bader charge is not an oxidation state: in a salt it's usually smaller, and in an alloy it also counts how the atoms share the space.", "Our own script averages the atoms' charges, and gives any maximum of the density on a bond between two like atoms of a non-metal or metalloid to those atoms.", "Electrons between the atoms, as in an electride, count as an atom's unless the density has a maximum there.", "The values leave out spin–orbit coupling."], "structure": {"cell": {"a": 9.6, "b": 2.876, "c": 4.909, "beta": 100.36}, "sites": [["Pt", "2a", 0, 0, 0], ["Ag", "4i", 0.2524, 0, 0.7535], ["Au", "2d", 0, 0.5, 0.5]], "relaxed_in": "r²SCAN", "starting_structure": "a calculated one from the Alexandria database"}, "values": {"mean_charges_e": {"Pt": -0.28, "Ag": 0.21, "Au": -0.13}, "mean_basin_volumes_Å3": {"Pt": 18.1, "Ag": 15.4, "Au": 17.8}}, "ground_state": {"method": "r²SCAN", "program": "our DFT code", "energy_above_hull_meV_per_atom": 29, "magnetic_order": "none"}, "run_times": {"this_property": ["Our DFT code, r²SCAN single point with Bader charges (4 atoms, 3,430 k-points): 15 s on 16 vCPUs (AMD EPYC)."]}}